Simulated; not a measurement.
{"step": "AlH(CH3)2* → AlH(CH3)* + CH3*", "covered_by": "CH3O*, 12 in the cell, or 8.6 a nm²", "face": "Al₃Ta(110)", "about": "Part of a network of reactions for the thermal atomic layer deposition of Al3Ta on itself. The slab was cut from the crystal at rev-vdW-DF2's lattice (a = 3.846, c = 8.550 Å), and is 8.1 Å thick, with its lowest 57% of atoms held and Al outermost. In rev-vdW-DF2 it had the lowest surface energy of 23 endings of 9 low-index faces that aren't polar, each in its smallest cell, at chemical potentials midway between those of the film's equilibria with its two neighbouring solids. In rev-vdW-DF2's tests of this slab with Cl, CO and an adatom, a finer k-mesh than the energies' moved an energy of adsorption by up to 0.01 eV (0.7%), a wider cell (where the site was the same) by 0.01 eV (0.6%), and more held layers by 0.04 eV (2.3%), where the percentages are of those energies' mean size.", "method": "Plane-wave PAW DFT in our DFT code. rev-vdW-DF2 made the structures and vibrations, from starts that learned potentials proposed, and r²SCAN+rVV10, optB88-vdW and RPBE are single points on those structures. optB88-vdW is close kin to rev-vdW-DF2, so their agreement shows little. RPBE has no dispersion, so it binds large fragments too weakly, to the slab and to each other. A star marks what is adsorbed. Energies are electronic, with no zero-point energy unless they say so. PET-MAD ran with D3 dispersion. The slab is Al66Ta18, with its lowest 48 atoms held, in a cell of 1.40 nm² by 25 Å, with a dipole correction. Its k-mesh is 2×2 shifted for structures and 3×3 for energies, which are extrapolated from a Gaussian smearing of 0.2 eV. Each energy had a search for lower electronic states. rev-vdW-DF2's also tested for a magnet, and the other methods have spin only where it found one. In a bond or a structure the slab's atoms are marked (s) and the layer's (l), and z is from the slab's highest atom under the layer alone. Atoms count as bonded within 1.22 times the sum of their covalent radii plus 0.1 Å, and hollows of different stacking aren't told apart. Wavenumbers are with the slab held still, so by the reduced mass the stretch of a bond to one of its atoms is too low, by up to about half where that atom is much the lighter. The layer is held still too, so the stretch of a heavy atom's bond to one of its light atoms can be several times too low. The layer's copies are spectators, and whatever the equation names is added to them. Every structure has that same count, which stay whole on the slab but are arranged anew, and its energy is taken against the layer alone, as its own search arranged it, which needn't be the lowest way. What is added can squeeze the spectators into the rest of a small cell, which can cost more than on a wide face at this coverage. Only a metal atom that is added, bare or in a complex, may bond to spectators, and not if one of its ligands is their like. Any other bond to one counts as another species, and so as another step. Whether such a layer would form, or last at a process's temperature, isn't tested here. Each reactant and product is at its lowest found, in a cell of its own with the whole layer. But AlH(CH3)2* was sought by landing the free molecule, so a lower form may lie behind a barrier. A path may pass through such a form, and the values still count from the given one.", "the_layer_alone_in_rev-vdW-DF2": {"copies_by_their_bonds": {"O to 2 Al": 12}}, "search": "The learned potential PET-MAD began 36 scans and 80 guesses with the bonds half made, tried tops in 144 further arrangements of the spectators, and refined the lowest. DFT tried 2 of its lowest paths, and a lower one may exist. Moves between sites, of the spectators too, are taken to be faster than the step.", "known_errors": ["Against 15 barriers of small molecules on Ru, Rh, Ir and NiAl, derived from measurements (three are those of functionals that match molecular beams, one of them RPBE), the mean absolute error was 0.41 eV (46% of the mean size) in rev-vdW-DF2, 0.50 (55%) in r²SCAN+rVV10, 0.35 (39%) in optB88-vdW and 0.16 (18%) in RPBE. On average rev-vdW-DF2 put the 7 from the gas 0.56 eV (77%) too low, the 5 splittings on the surface 0.29 eV (31%) too low and the 3 recombinations 0.28 eV (22%) too high. In rev-vdW-DF2, 29 differences between them of over 0.2 eV (0.87 on average) were 58% off, and 86% had the right sign. So rev-vdW-DF2 missed our pass mark (0.2 eV and 25%, with differences under 50% off and 85% right in sign). RPBE met it. Trends between faces are barely tested. No measured case had a halogen, a precursor or a large ligand, or was on Mo or a silicide.", "In all 26 whole reactions that were checked against tabulated enthalpies (of metal halides, carbonyls and RuO₄), all four methods put the way from the gaseous precursor to the film too far uphill, by a mean 1.6 to 1.9 eV a molecule (47% to 57% of the mean size). Their spread doesn't show this error, and how it's shared among the steps is unknown.", "That check is of clean faces. Among spectators only two values were checked, water's binding among O on Ru and CO's barrier to burning among O on Rh (with 0.44 of a layer, against the measured 0.5), and the mean absolute error was 0.18 eV (20% of the mean size) in rev-vdW-DF2, 0.33 (37%) in r²SCAN+rVV10, 0.18 (21%) in optB88-vdW and 0.27 (30%) in RPBE. These are too few for a pass.", "A lower arrangement may exist. A fragment that is no step's reactant has seldom had such a start.", "Of 161 random states and tops on covered faces, a search twice as long from another seed found one lower by over 0.1 eV for 29 (18%), by 1.12 eV at most, and only a higher one for 25. It found one for 1 of the 2 that had none.", "In 14 random cases with no spin in the narrower cells, VASP's r²SCAN+rVV10 gave the saddles' heights over their two ends within 0.008 eV of this program's on average (1.0% of their mean size), and 0.04 eV at worst."], "outcome": "On the lowest proposed path DFT couldn't converge this step's saddle, so the barrier is only an estimate, which may be too high or too low. The top is no stationary point: DFT relaxed it with its reacting coordinates held where PET-MAD's path was highest, and with springs on any other bond within the adsorbate that was about to part. ", "top_above_the_reactants_eV": {"clean": {"r²SCAN+rVV10": 0.54, "optB88-vdW": 0.53, "RPBE": 0.49}}, "top_above_the_free_molecule_eV": {"clean": {"r²SCAN+rVV10": -1.41, "optB88-vdW": -1.12, "RPBE": -0.52}}, "top_above_the_products_eV": {"clean": {"r²SCAN+rVV10": 0.13, "optB88-vdW": 0.26, "RPBE": 0.34}}, "reaction_energy_eV": {"covered": {"rev-vdW-DF2": 0.03, "r²SCAN+rVV10": -0.1, "optB88-vdW": 0.14, "RPBE": 0.62, "range": "0.72 eV, 324% of their mean size (0.24 eV without RPBE)", "signs": "differ"}, "clean": {"rev-vdW-DF2": 0.29, "r²SCAN+rVV10": 0.41, "optB88-vdW": 0.27, "RPBE": 0.15}}, "entrance": {"about": "A rough estimate of what it costs to get through the layer. PET-MAD pressed the molecule through the layer onto the slab and lifted it off in several ways, and DFT relaxed only the highest point of the lowest one or two, with the height of its centre held and springs that keep its bonds from stretching far, which can raise it. A point whose layer then moved by over 0.8 Å is passed over, so the easiest way in may be lower. It lay 2.7 Å from the slab. That is no saddle, it includes any rearranging of the layer, and the factor has no entropy. In rev-vdW-DF2 it takes 0.7 eV/Å to hold it there, so it's on a steep slope, and the top lies elsewhere. The layer moved by up to 0.6 Å in that relaxation, so a point further in may lie higher.", "above_the_free_molecule_eV": {"r²SCAN+rVV10": 0.83, "optB88-vdW": 0.64, "RPBE": 2.25, "signs": "agree"}, "°C": [200, 300, 400], "log10_Boltzmann_factor": {"rev-vdW-DF2": [-8.7, -7.2, -6.1], "r²SCAN+rVV10": [-8.9, -7.3, -6.2], "optB88-vdW": [-6.9, -5.7, -4.8], "RPBE": [-23.9, -19.8, -16.8], "range": [17.0, 14.1, 12.0], "range_without_RPBE": [2.0, 1.6, 1.4]}}, "in_rev-vdW-DF2": {"apart": {"AlH(CH3)2*": "H to 1 Al; Al to a spectator's O", "AlH(CH3)*": "Al to 3 Al and 1 Ta; H to 1 Al", "CH3*": "C to 1 Al"}, "at_the_top": {"bonds_to_the_slab_Å": {"Al1–Al(s)": [2.62, 2.67], "Al1–Ta(s)": [2.83], "C6–Al(s)": [2.35], "H10–Al(s)": [1.77]}, "own_bonds_Å": {"Al1–C2": 2.0, "Al1–C6": 2.32, "Al1–H10": 1.67}, "bader_charge_e": -0.82, "bader_charges_e": {"Al1": 1.49, "C2": -0.66, "C6": -0.7}, "work_function_eV": {"the_layer_alone": 2.62, "with_it": 2.69}, "wavenumbers_cm-1": "76 118 177 206 217 235 265 280 317 332 574 592 624 656 676 773 1151 1162 1237 1391 1410 1418 1427 1694 2934 2949 2997 3019 3028 3060", "to_the_nearest_spectators_Å": ["H4–H(l) 1.91", "H10–O(l) 2.30", "C6–H(l) 2.36"]}}, "notes": ["AlH(CH3)2* is bound differently on the clean face (Al to 2 Al and 1 Ta; C to 1 Al; H to 1 Al), so the two faces' values are of unlike states.", "In RPBE the reactant lies above the free molecule at this structure, so barriers and rates from that state mean little there."], "doubts": ["Some of these results are doubtful; see the notes after them."], "notes_on_the_results": {"doubts": ["AlH(CH3)2*, with the layer, moves an atom of the slab by about 1.57 Å, so it doesn't simply lie on the face as that was cut.", "In rev-vdW-DF2 2 of 6 starts of AlH(CH3)2* didn't stay as they were. The lowest of those moved an atom of the surface by 1.9 Å, 1.18 eV above the given state.", "AlH(CH3)*, with the layer, moves an atom of the slab by about 1.44 Å, so it doesn't simply lie on the face as that was cut.", "In rev-vdW-DF2 1 of 5 starts of AlH(CH3)* didn't stay as they were. The lowest of those became Al(CH3)* + H*, 0.02 eV below the given state, which may be short-lived.", "CH3*, with the layer, moves an atom of the slab by about 1.38 Å, so it doesn't simply lie on the face as that was cut.", "The top, with the layer, moves an atom of the slab by about 1.22 Å, so it doesn't simply lie on the face as that was cut.", "Another path has a saddle in rev-vdW-DF2, at +0.82 eV from this top."]}, "run_times": ["a search for a fragment's layers with the learned potential PET-MAD (194 atoms): 5,577 s on 16 vCPUs (Intel Xeon).", "anneals by molecular dynamics, and relaxations with a learned potential, and not DFT (144 atoms): 123 s on one shared H100.", "relaxations with a learned potential, and not DFT (144 atoms): 2 s on one shared H100.", "rev-vdW-DF2 relaxation of a slab in our DFT code, 5 runs (144 atoms): 118 to 243 s each on 16 vCPUs (AMD EPYC, Intel Xeon).", "rev-vdW-DF2 single point on a slab in our DFT code, with a search for lower electronic states, 3 runs (144 to 154 atoms): 26 to 1,083 s each on 16 vCPUs (AMD EPYC, Intel Xeon).", "a search for a fragment's poses with the learned potential PET-MAD (94 atoms): 1,021 s on 16 vCPUs (Intel Xeon).", "a search for a step's saddles with the learned potential PET-MAD, 2 runs (94 to 154 atoms): 1,071 to 8,837 s each on 16 vCPUs (AMD EPYC, Intel Xeon).", "a search for a fragment's poses among spectators with the learned potential PET-MAD (154 atoms): 1,694 s on 16 vCPUs (Intel Xeon).", "rev-vdW-DF2 search for a saddle and its ends in our DFT code, with the learned potential PET-MAD choosing the steps (154 atoms): 8,373 s on 16 vCPUs (Intel Xeon).", "r²SCAN+rVV10 single point on a slab in our DFT code, with a search for lower electronic states, 2 runs (144 to 154 atoms): 254 to 360 s each on 16 vCPUs (AMD EPYC, Intel Xeon).", "optB88-vdW single point on a slab in our DFT code, with a search for lower electronic states, 2 runs (144 to 154 atoms): 99 to 116 s each on 16 vCPUs (AMD EPYC, Intel Xeon).", "RPBE single point on a slab in our DFT code, with a search for lower electronic states, 2 runs (144 to 154 atoms): 58 to 76 s each on 16 vCPUs (AMD EPYC, Intel Xeon).", "rev-vdW-DF2 force constants of an adsorbate by finite differences in our DFT code, 2 runs (154 atoms): 613 to 1,815 s each on 16 vCPUs (AMD EPYC, Intel Xeon)."]}